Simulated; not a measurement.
{"formula": "TiCoSb", "space_group": "F-43m", "property": "Seebeck coefficient against doping and temperature", "of": {"carriers": "holes"}, "method": {"name": "Boltzmann equation at a constant relaxation time, on r²SCAN's bands with spin–orbit coupling", "program": "The DFT code and BoltzTraP2 26.3.1"}, "notes": ["BoltzTraP2 interpolated the bands from 159 k-points that symmetry leaves distinct, and misses further points near the edges by about 1 meV.", "In an intermetallic compound of a transition metal, HSE06 can make the gap far too wide.", "Each mass is that of one parabolic band with as many holes and the same conductivity or Seebeck coefficient. Those are of the holes alone, and count the undoped crystal's own among them.", "While one sign of carrier conducts, the coefficient depends on how the relaxation time changes with energy, and not on its length. The second set of values has scattering in proportion to the density of states, which in doped crystals missed measurements by more, nearly always falling short, and sometimes had the wrong sign.", "Doping only moves the Fermi level in the static crystal's bands, which is crude at 10²¹ per cm³. Phonon drag and polarons are left out, and whether the crystal can be so doped or so heated isn't calculated.", "The remaining notes are on the crystal's structure and ground state.", "The gap in r²SCAN is typically 20 to 30% too narrow, by our tests."], "caution": "Some of these results are doubtful; see the notes after them.", "structure": {"cell": {"a": 5.853}, "sites": [["Ti", "4a", 0, 0, 0], ["Co", "4c", 0.25, 0.25, 0.25], ["Sb", "4b", 0.5, 0.5, 0.5]], "relaxed_in": "r²SCAN", "starting_structure": "a calculated one from the Materials Project"}, "values": {"net_doping_per_cm3": [1e+18, 1e+19, 1e+20, 1e+21], "seebeck_coefficient_microvolt_per_K": {"300 K": [690, 492, 303, 157], "600 K": [828, 630, 434, 248], "900 K": [509, 678, 488, 294]}, "seebeck_coefficient_with_scattering_by_density_of_states_microvolt_per_K": {"300 K": [581, 384, 197, 56], "600 K": [714, 516, 321, 149], "900 K": [272, 583, 400, 214]}, "conductivity_over_relaxation_time_1e18_per_ohm_m_s": {"300 K": [0.021, 0.21, 2.1, 19], "600 K": [0.018, 0.18, 1.8, 17], "900 K": [0.027, 0.16, 1.6, 15]}, "undoped_seebeck_coefficient_microvolt_per_K": {"600 K": 165, "900 K": 78}, "undoped_seebeck_coefficient_with_scattering_by_density_of_states_microvolt_per_K": {"600 K": -60, "900 K": -177}, "undoped_conductivity_over_relaxation_time_1e18_per_ohm_m_s": {"600 K": 0.00023, "900 K": 0.021}, "undoped_carriers_of_each_sign_per_cm3": {"600 K": 7300000000000000.0, "900 K": 7.2e+17}, "fermi_level_below_the_valence_band_top_eV": {"300 K": [-0.13, -0.07, -0.01, 0.08], "600 K": [-0.34, -0.22, -0.1, 0.03], "900 K": [-0.56, -0.4, -0.22, -0.04]}, "conductivity_mass_in_electron_masses": {"300 K": [1.3, 1.3, 1.4, 1.5], "600 K": [1.6, 1.6, 1.6, 1.6], "900 K": [1.8, 1.8, 1.8, 1.8]}, "seebeck_mass_in_electron_masses": {"300 K": [4.6, 4.6, 4.8, 6.5], "600 K": [6.7, 6.7, 6.8, 7.2], "900 K": [6.9, 6.9, 6.9, 7.0]}, "highest_power_factor_over_relaxation_time_1e10_W_per_m_K2_s": {"300 K": 48, "600 K": 110, "900 K": 130}, "doping_at_that_power_factor_per_cm3": {"300 K": 1e+21, "600 K": 1e+21, "900 K": 1e+21}, "seebeck_coefficient_at_that_power_factor_microvolt_per_K": {"300 K": 157, "600 K": 248, "900 K": 294}, "gap_of_these_bands_eV": 1.18}, "ground_state": {"method": "r²SCAN", "program": "dft", "energy_above_hull_meV_per_atom": 0, "magnetic_order": "none"}, "notes_on_the_results": {"notes": ["The undoped crystal's own electrons and holes change the coefficient by 10 μV/K or more up to 10¹⁸ per cm³ at 900 K, and the second set's often at heavier doping and lower temperature too. Those values hang on the gap, and on giving electrons and holes the same relaxation time. HSE06 gives these bands a gap of 1.40 eV.", "The bands have a gap of 1.18 eV, against a gap of 1.20 eV without spin–orbit coupling.", "Within 0.3 eV of their top, the valence bands have maxima at Γ (one valley, shared by 2 bands), at Γ (one valley, 0.06 eV lower) and at L (4 valleys, shared by 2 bands, 0.09 eV lower). Valleys with a barrier of under 15 meV between them count as one.", "The undoped values hang on the gap, and the coefficient above all on the assumption that electrons and holes have the same relaxation time. At 600 and 900 K the two sets disagree even in its sign, so the bands alone don't settle it. At 600 K they hold only for a perfect crystal, since a real one's defects can outnumber so few carriers. At 600 K the coefficient can be tens of μV/K off, since the sums count no state over 18 kT from the Fermi level. At 300 K the gap is too wide for the sums to give them.", "The highest power factor is sought among the dopings of 10¹⁷ to 10²¹ per cm³ that give the coefficient the carriers' own sign, and leave the Fermi level within 0.5 eV of the gap. At 300, 600 and 900 K it is still rising at one of those limits."], "on_the_method": {"known_error": "In our only tests with gaps over 1 eV in r²SCAN, on three oxides and TiCoSb, whose gaps reach 2.2 eV, it fell short of all 14 measured coefficients, typically by a third."}}, "run_times": {"this_property": ["r²SCAN+SOC single point with band energies, 3 runs (3 atoms, 6×6×6 k-mesh): from 10 s (bands at 35 k-points) to 18 s (bands at 129 k-points) on 4 vCPUs (AMD EPYC), summing to 41 s.", "BoltzTraP2, band interpolation and Boltzmann transport (3 atoms, 16 bands, 159 irreducible k-points): 26 s on 4 vCPUs (AMD EPYC).", "BoltzTraP2, band interpolation and search for valleys (3 atoms, 16 bands, 159 irreducible k-points): 9 s on 4 vCPUs (AMD EPYC).", "Together these used 5.1 vCPU-minutes."]}}